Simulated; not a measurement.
{"formula": "Ba2MgBi2", "space_group": "Ibam", "property": "Seebeck coefficient against doping and temperature", "of": {"carriers": "holes"}, "method": {"name": "Boltzmann equation at a constant relaxation time, on HSE06's bands with spin–orbit coupling, as our own script fitted them to its levels and r²SCAN's", "program": "The DFT code and BoltzTraP2 26.3.1", "known_error": "In our tests on 16 doped crystals with gaps under 1 eV in r²SCAN, it missed 66 measured coefficients by 20 μV/K in the median, and nine in ten by under 70."}, "notes": ["BoltzTraP2 interpolated the bands from 220 k-points that symmetry leaves distinct, and misses further points near the edges by about 1 meV.", "The undoped values hang on the gap, and the coefficient above all on the assumption that electrons and holes have the same relaxation time. At 300 K they hold only for a perfect crystal, since a real one's defects can outnumber so few carriers.", "Each mass is that of one parabolic band with as many holes and the same conductivity or Seebeck coefficient. Those are of the holes alone, and count the undoped crystal's own among them.", "The values without an axis are for grains of all orientations side by side.", "While one sign of carrier conducts, the coefficient depends on how the relaxation time changes with energy, and not on its length. The second set of values has scattering in proportion to the density of states, which in doped crystals missed measurements by more, nearly always falling short, and sometimes had the wrong sign.", "The highest power factor is sought among the dopings of 10¹⁷ to 10²¹ per cm³ that give the coefficient the carriers' own sign, and leave the Fermi level within 0.5 eV of the gap.", "Doping only moves the Fermi level in the static crystal's bands, which is crude at 10²¹ per cm³. Phonon drag and polarons are left out, and whether the crystal can be so doped or so heated isn't calculated.", "The remaining notes are on the crystal's structure and ground state.", "The ground state's two gaps alone don't show whether spin–orbit coupling has inverted the bands.", "Without spin–orbit coupling, the gap in r²SCAN+rVV10 of a compound of Pb, Bi or Po can be far wider than the real one, as it is in PbTe and Bi₂Te₃.", "With spin–orbit coupling a gap in r²SCAN+rVV10 is usually too narrow, unless the bands are inverted, so it needn't be nearer the real one than the gap without."], "structure": {"cell": {"a": 7.52, "b": 14.541, "c": 7.16}, "sites": [["Ba", "8j", 0.191, 0.3597, 0], ["Mg", "4a", 0, 0, 0.25], ["Bi", "8j", 0.2161, 0.1145, 0]], "relaxed_in": "r²SCAN+rVV10", "starting_structure": "a guess, made by putting other elements into another crystal's structure, and relaxing or resizing it with learned potentials"}, "values": {"net_doping_per_cm3": [1e+18, 1e+19, 1e+20, 1e+21], "seebeck_coefficient_microvolt_per_K": {"300 K": [421, 236, 99, 30], "600 K": [451, 348, 175, 57], "900 K": [64, 316, 227, 79]}, "seebeck_coefficient_with_scattering_by_density_of_states_microvolt_per_K": {"300 K": [340, 158, 50, 4], "600 K": [372, 261, 100, 20], "900 K": [74, 249, 146, 34]}, "seebeck_coefficient_by_axis_microvolt_per_K": {"a": {"300 K": [499, 306, 130, 24], "600 K": [508, 400, 210, 49], "900 K": [68, 346, 251, 73]}, "b": {"300 K": [415, 228, 85, 11], "600 K": [416, 324, 148, 27], "900 K": [-28, 259, 191, 44]}, "c": {"300 K": [409, 225, 100, 42], "600 K": [462, 348, 182, 75], "900 K": [162, 352, 241, 97]}}, "conductivity_over_relaxation_time_1e18_per_ohm_m_s": {"300 K": [0.066, 0.63, 5.2, 34], "600 K": [0.061, 0.52, 4.8, 32], "900 K": [0.31, 0.55, 4.2, 30]}, "conductivity_over_relaxation_time_by_axis_1e18_per_ohm_m_s": {"a": {"300 K": [0.02, 0.22, 3.0, 30], "600 K": [0.032, 0.28, 3.1, 28], "900 K": [0.2, 0.36, 3.0, 25]}, "b": {"300 K": [0.091, 0.86, 6.5, 23], "600 K": [0.076, 0.64, 5.3, 22], "900 K": [0.39, 0.6, 4.2, 20]}, "c": {"300 K": [0.087, 0.8, 6.2, 48], "600 K": [0.076, 0.65, 5.8, 48], "900 K": [0.35, 0.68, 5.4, 46]}}, "undoped_seebeck_coefficient_microvolt_per_K": {"300 K": 75, "600 K": 22, "900 K": 4}, "undoped_seebeck_coefficient_with_scattering_by_density_of_states_microvolt_per_K": {"300 K": 50, "600 K": 15, "900 K": 30}, "undoped_seebeck_coefficient_by_axis_microvolt_per_K": {"a": {"300 K": 34, "600 K": 61, "900 K": 1}, "b": {"300 K": 113, "600 K": -44, "900 K": -85}, "c": {"300 K": 46, "600 K": 79, "900 K": 108}}, "undoped_conductivity_over_relaxation_time_1e18_per_ohm_m_s": {"300 K": 7.7e-05, "600 K": 0.031, "900 K": 0.31}, "undoped_conductivity_over_relaxation_time_by_axis_1e18_per_ohm_m_s": {"a": {"300 K": 2.5e-05, "600 K": 0.015, "900 K": 0.2}, "b": {"300 K": 0.0001, "600 K": 0.041, "900 K": 0.39}, "c": {"300 K": 0.00011, "600 K": 0.036, "900 K": 0.34}}, "undoped_carriers_of_each_sign_per_cm3": {"300 K": 610000000000000.0, "600 K": 3e+17, "900 K": 3.5e+18}, "fermi_level_below_the_valence_band_top_eV": {"300 K": [-0.06, 0.0, 0.11, 0.35], "600 K": [-0.19, -0.07, 0.08, 0.34], "900 K": [-0.24, -0.16, 0.03, 0.33]}, "conductivity_mass_in_electron_masses": {"300 K": [0.42, 0.45, 0.54, 0.83], "600 K": [0.53, 0.54, 0.59, 0.87], "900 K": [0.62, 0.63, 0.67, 0.93]}, "seebeck_mass_in_electron_masses": {"300 K": [0.57, 0.6, 0.77, 0.99], "600 K": [0.74, 0.75, 0.83, 0.97], "900 K": [0.83, 0.84, 0.87, 0.91]}, "highest_power_factor_over_relaxation_time_1e10_W_per_m_K2_s": {"300 K": 5.2, "600 K": 16, "900 K": 26}, "doping_at_that_power_factor_per_cm3": {"300 K": 8e+19, "600 K": 2e+20, "900 K": 3e+20}, "seebeck_coefficient_at_that_power_factor_microvolt_per_K": {"300 K": 109, "600 K": 123, "900 K": 148}, "gap_of_these_bands_eV": 0.51}, "ground_state": {"method": "r²SCAN+rVV10", "program": "dft", "energy_above_hull_meV_per_atom": 0, "magnetic_order": "none"}, "notes_on_the_results": {"notes": ["The bands are r²SCAN's, corrected by a fit to HSE06's own levels at 36 k-points. Near the edges the fit misses a point that is left out of it by about 7 meV, on average.", "The bands have a gap of 0.51 eV, against a gap of 0.41 eV in r²SCAN with spin–orbit coupling.", "Within 0.3 eV of their top, the valence bands have maxima at Γ (one valley) and at Γ (one valley, 0.07 eV lower).", "The undoped crystal's own electrons and holes change the coefficient by 10 μV/K or more up to 10¹⁸ per cm³ at 600 K and up to 10¹⁹ at 900 K, and the second set's often at heavier doping and lower temperature too. Those values hang on the gap, and on giving electrons and holes the same relaxation time."]}, "run_times": {"this_property": ["r²SCAN single point, 2 runs (10 atoms): 9 s (32 k-points) and 15 s (96 k-points) on 4 vCPUs (AMD EPYC).", "r²SCAN single point with band energies (10 atoms, 72 k-points, bands at 80 k-points): 12 s on 16 vCPUs (AMD EPYC).", "r²SCAN single point with band energies (10 atoms, 72 k-points, bands at 18 k-points): 17 s on 4 vCPUs (AMD EPYC).", "r²SCAN+SOC single point with band energies, 8 runs (10 atoms, 48 k-points): from 10 s (bands at 6 k-points) to 43 s (bands at 87 k-points) on 16 vCPUs (AMD EPYC), summing to 2.5 min.", "Gaussian-process model of a hybrid's correction to the bands, 3 runs: 1 s each on 4 vCPUs, summing to 3 s.", "HSE06+SOC single point with band energies, 2 runs (10 atoms, 16 k-points, light settings): 42 s (bands at 12 k-points) and 91 s (bands at 18 k-points) on 32 vCPUs.", "BoltzTraP2, band interpolation and Boltzmann transport (10 atoms, 8 bands, 220 irreducible k-points): 6 s on 4 vCPUs (AMD EPYC).", "BoltzTraP2, band interpolation and search for valleys (10 atoms, 8 bands, 220 irreducible k-points): 5 s on 4 vCPUs (Intel Xeon).", "Together these used 2.0 vCPU-hours."]}}